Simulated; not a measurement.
{"formula": "La3Ni2Ru2P4", "space_group": "P-3m1", "property": "plasma frequency and Fermi velocity", "method": {"name": "r²SCAN", "program": "The DFT code and BoltzTraP2 26.3.1", "known_error": "In our tests on 28 metals, its plasma frequencies missed the measured ones by 13% in the median and were mostly too high, most of all in the magnets Fe and FeSn, at 1.7 and 2.6 times the measured."}, "notes": ["BoltzTraP2 interpolated the bands from 294 irreducible k-points. The sums over the Fermi surface are at 300 K, without spin–orbit coupling. The plasma frequency is Drude's, unscreened. All electrons are taken to have one mean free path λ, which isn't calculated. Correlations that make electrons heavier are left out."], "structure": {"cell": {"a": 3.957, "c": 15.297}, "sites": [["La", "1a", 0, 0, 0], ["La", "2c", 0, 0, 0.2739], ["Ni", "2d", "1/3", "2/3", 0.14], ["Ru", "2d", "1/3", "2/3", 0.5585], ["P", "2d", "1/3", "2/3", 0.4064], ["P", "2d", "1/3", "2/3", 0.864]], "relaxed_in": "r²SCAN", "starting_structure": "a calculated one from the Alexandria database"}, "values": {"plasma_frequency_eV": 3.45, "rms_fermi_velocity_1e5_m_per_s": 3.63, "resistivity_times_mean_free_path_1e-16_ohm_m2": 15.9, "lowest_plasma_frequency_eV": 1.12, "highest_plasma_frequency_eV": 4.15, "resistivity_times_mean_free_path_along_best_axis_1e-16_ohm_m2": 11.2, "resistivity_times_mean_free_path_along_worst_axis_1e-16_ohm_m2": 97.1}, "ground_state": {"method": "r²SCAN", "program": "dft", "energy_above_hull_meV_per_atom": 62, "magnetic_order": "none"}, "notes_on_the_results": {"notes": ["The plasma frequency is 4.15 eV in the ab plane and 1.12 along c, with a root mean square of 3.45. On their own k-mesh, these sums have 0.65 states per eV and atom at the Fermi level.", "The resistivity times λ is 11.2 × 10⁻¹⁶ Ω m² in the ab plane and 97.1 along c, with a harmonic mean of 15.9."]}, "run_times": {"this_property": ["r²SCAN single point with band energies (11 atoms, 300 k-points, bands at 48 k-points): 18 s on 4 vCPUs (AMD EPYC).", "r²SCAN single point with band energies, 4 runs (11 atoms, 300 k-points): from 11 s (bands at 147 k-points) to 28 s (bands at 320 k-points) on 16 vCPUs, summing to 76 s.", "BoltzTraP2, band interpolation and Boltzmann transport, 3 runs (11 atoms, 9 bands): from 3 s (48 irreducible k-points) to 4 s (147 irreducible k-points) on 4 vCPUs (AMD EPYC), summing to 10 s.", "Together these used 22 vCPU-minutes."]}}